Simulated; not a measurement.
{"formula": "Ca2Y3Mg2", "space_group": "Cmmm", "property": "Bader charges", "method": {"name": "r²SCAN, with Bader's analysis of the density", "program": "our DFT code", "known_error": "In our tests on over 100 crystals, our DFT code's and VASP's mean charges of an element differed by 0.01 e in the median, and by about 0.3 e at most, in perchlorates, where our DFT code's match a calculation with all the electrons."}, "notes": ["A Bader charge is not an oxidation state: in a salt it's usually smaller, and in an alloy it also counts how the atoms share the space.", "Our own script averages the atoms' charges, and gives any maximum of the density on a bond between two like atoms of a non-metal or metalloid to those atoms.", "Electrons between the atoms, as in an electride, count as an atom's unless the density has a maximum there."], "caution": "Some of these results are doubtful; see the notes after them.", "values": {"mean_charges_e": {"Ca": 0.89, "Y": null, "Mg": -1.42}, "mean_basin_volumes_Å3": {"Ca": 26.4, "Y": 29.1, "Mg": 43.5}, "electrons_outside_the_atoms_per_formula_unit": null}, "structure": {"cell": {"a": 3.841, "b": 32.317, "c": 3.721}, "sites": [["Ca", "4i", 0, 0.1987, 0], ["Y", "2c", 0.5, 0, 0.5], ["Y", "4i", 0, 0.0738, 0], ["Mg", "4j", 0, 0.3668, 0.5]], "relaxed_in": "r²SCAN", "starting_structure": "a calculated one from the Alexandria database"}, "ground_state": {"method": "r²SCAN", "program": "our DFT code", "energy_above_hull_meV_per_atom": 78, "magnetic_order": "ferromagnetic", "kind_of_order_is_decided_in_this_method": false}, "notes_on_the_results": {"notes": ["The density has maxima away from the nuclei, whose 0.40 electrons per formula unit belong to no atom.", "Some are so faint that a small change of the density could remove them. Y has +0.48 e with them and about +0.35 without, so its charge is not settled.", "The remaining notes are on the crystal's structure and ground state.", "The magnetic order is undecided, since the lowest states are too close to rank with confidence. DFT often gives a metal weak moments that the real one lacks, so this one's may not be real."]}, "run_times": {"this_property": ["Our DFT code, r²SCAN single point with Bader charges (7 atoms, 400 k-points, spin-polarised): 46 s on 16 vCPUs (AMD EPYC)."]}}